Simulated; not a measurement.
{"formula": "Zr5Ga2Sn", "space_group": "I4/mcm", "property": "orbital make-up of the electronic states", "method": {"name": "r²SCAN, with Löwdin's projections of the states", "program": "our DFT code", "known_error": "In our tests on 61 crystals, our DFT code and VASP agreed within 0.05 eV on a centre and 1 point on a share nine times in ten, but another choice of orbitals often changes a share by 10 to 60% of itself, and typically moves a centre by 0.1 eV, or by 0.3 for an early metal's d and 0.7 for a metal's p."}, "notes": ["Our DFT code projects the states on free atoms' orbitals, made orthogonal by Löwdin's method, and our own script averages over energy, so counts and shares are approximate.", "A shell's centre is the mean energy of the middle 80% of its filled states, over all its element's atoms, and its marks are the means around their 10% and 90% points. Its count includes its share of the bonds, so a formally empty shell has one too.", "Energies are from the Fermi level, and states are counted down to −17 eV. A shell may have gaps between its marks, so its centre is a mean and needn't be a level. Weight in a distant band can pull a mark far out, and the centre too.", "Densities of states are of both spins, and are converged to about 5%, except beside narrow peaks and in dips. Those at the Fermi level are averaged over about 0.1 eV, so beside a steep edge they take in its tail.", "The rest of the states lies in shells that aren't named, such as most elements' outer s, or in no orbital, as between the atoms. Most metals' empty p shells aren't projected on, so their neighbours' counts and shares take in part of that weight.", "These states are calculated without spin–orbit coupling, which would split Sn 5p.", "The remaining notes are on the crystal's structure and ground state.", "r²SCAN can give a metal moments that are too large, or that the real one lacks, and can choose the wrong order."], "structure": {"cell": {"a": 7.28, "c": 12.849}, "sites": [["Zr", "4c", 0, 0, 0], ["Zr", "16l", 0.166, 0.666, 0.1458], ["Ga", "8h", 0.3696, 0.8696, 0], ["Sn", "4a", 0, 0, 0.25]], "relaxed_in": "r²SCAN", "starting_structure": "a calculated one from the Alexandria database"}, "values": {"filled_shells": {"Zr 4d": {"electrons_per_atom": 3.0, "centre_eV": -1.56, "lower_mark_eV": -4.6, "upper_mark_eV": -0.4}, "Ga 4s": {"electrons_per_atom": 1.1, "centre_eV": -6.58, "lower_mark_eV": -7.9, "upper_mark_eV": -3.7}, "Ga 4p": {"electrons_per_atom": 2.5, "centre_eV": -2.13, "lower_mark_eV": -5.1, "upper_mark_eV": -0.8}, "Sn 5s": {"electrons_per_atom": 1.3, "centre_eV": -8.0, "lower_mark_eV": -8.6, "upper_mark_eV": -6.1}, "Sn 5p": {"electrons_per_atom": 3.1, "centre_eV": -2.66, "lower_mark_eV": -4.0, "upper_mark_eV": -1.3}}, "states_at_the_fermi_level_per_eV_per_atom": 0.68, "mean_states_per_eV_per_atom_in_ranges_from_the_fermi_level": {"−1.5 to 0 eV": 0.95, "−0.3 to 0 eV": 0.62, "0 to 0.3 eV": 0.92, "0 to 1.5 eV": 0.61}, "shares_at_the_fermi_level_percent": {"Zr 4d": 84, "Ga 4p": 7, "Sn 5p": 1, "Ga 4s": 1, "the rest": 6}, "states_at_the_fermi_level_per_eV_per_atom_of_its_element": {"Zr 4d": 0.92, "Ga 4s": 0.018, "Ga 4p": 0.2, "Sn 5s": 0.01, "Sn 5p": 0.07}}, "ground_state": {"method": "r²SCAN", "program": "our DFT code", "energy_above_hull_meV_per_atom": 19, "magnetic_order": "ferromagnetic"}, "notes_on_the_results": {"notes": ["Within 1.5 eV of the Fermi level the density of states, per eV and atom and averaged over about 0.1 eV, is highest (1.27) at −1.15 eV. It stays above half of that from −1.93 to −0.18 eV, which reaches beyond those 1.5 eV. Within 1.5 eV of the Fermi level it is lowest (0.39) at +1.30 eV."]}, "run_times": {"this_property": ["Our DFT code, r²SCAN single point with density of states (16 atoms, 6×6×6 k-mesh, 11×11×11 k-mesh for the density of states, spin-polarised): 79 s on 16 vCPUs (AMD EPYC)."]}}